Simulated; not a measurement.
{"formula": "YAl3(BO3)4", "space_group": "R32", "property": "relaxed structure and ground state", "method": {"name": "MS2", "program": "VASP 6.6.1", "in_general": "The crystal is relaxed with density functional theory in VASP, a plane-wave PAW code, using MS2, a meta-GGA functional, with spin. DFT starts from a learned potential's guess (PET-MAD or PET-OMat) where that lies near the starting structure, and from the starting structure too where the guess goes far. A few collinear magnetic orders are tried wherever a moment survives, and the relaxation keeps the starting symmetry unless such an order lowers it. All this is at 0 K, for perfectly ordered crystals, without zero-point energy, spin–orbit coupling, a Hubbard U or long-range dispersion forces. VASP gives the energies, forces and stresses, and our own optimiser moves the atoms and the cell, with the stress corrected for the finite cutoff. In our tests, runs on one structure settled in states up to 0.17 eV per atom apart, and volumes were up to 8% too small."}, "values": {"volume_Å3_per_atom": 8.96, "density_g_per_cm3": 3.75, "formation_energy_eV_per_atom": -2.925, "band_gap_eV": 5.92, "least_direct_gap_eV": 5.99, "magnetic_order": "none"}, "structure": {"cell": {"a": 9.276, "c": 7.216}, "sites": [["Y", "3a", 0, 0, 0], ["Al", "9d", 0.4448, 0, 0], ["B", "3b", 0, 0, 0.5], ["B", "9e", 0.5565, 0, 0.5], ["O", "9e", 0.1489, 0, 0.5], ["O", "9e", 0.4081, 0, 0.5], ["O", "18f", 0.0326, 0.8161, 0.1882]], "relaxed_in": "MS2", "starting_structure": "a calculated one from the Materials Project", "before_relaxation": {"space_group": "R32", "cell": {"a": 9.365, "c": 7.312}, "sites": [["Y", "3a", 0, 0, 0], ["Al", "9d", 0.4448, 0, 0], ["B", "3b", 0, 0, 0.5], ["B", "9e", 0.5565, 0, 0.5], ["O", "9e", 0.1486, 0, 0.5], ["O", "9e", 0.4082, 0, 0.5], ["O", "18f", 0.0324, 0.8159, 0.1882]]}}, "notes_on_the_results": {"notes": ["Relaxed YAl₃(BO₃)₄: space group R32, 20 atoms in the primitive cell, 8.96 Å³ per atom, 3.75 g/cm³", "Neighbours: Y has 6 O at 2.32 Å [distorted YO₆ trigonal prism; 6 more O at 3.06 Å]. Al has 6 O (2 at 1.86, 2 at 1.92 and 2 at 1.93 Å) [AlO₆ octahedron, angles 77 to 98°]. B1 and B2 have 3 O at 1.36 to 1.38 Å. O1 and O2 have 1 B at 1.38 Å and 2 Al at 1.92 to 1.93 Å. O3 has 1 B at 1.36 Å, 1 Al at 1.86 Å (B–O–Al 134°) and 1 Y at 2.32 Å. The shortest Al–Al distance is 3.00 Å and Y–Al 3.64 Å.", "Formation energy: −2.925 eV per atom, from hcp Y (space group P6_3/mmc, ferromagnetic in MS2, unlike the real metal), fcc Al (space group Fm-3m), α-rhombohedral B (space group R-3m) and O₂ molecules.", "Magnetism: no moments survive from a start with parallel spins.", "Band gap (MS2): 5.92 eV, indirect, from the zone-boundary point k = (0, 1, 0.5) to a point near k = (0.03, 0, 0.57). The least direct gap is 5.99 eV, at a point near k = (0.19, 0.05, 0.57). Here k is in the reciprocal axes of the conventional cell."]}, "run_times": {"this_calculation": ["VASP, MS2 single point, 2 runs (20 atoms): 2.1 min (3×3×3 k-mesh, spin-polarised, light settings) and 4.6 min (5×5×5 k-mesh) on 4 vCPUs.", "The learned potential PET-OMat, finite-difference Hessian to precondition DFT's relaxation (20 atoms): 10 s on 4 vCPUs (Intel Xeon).", "VASP, MS2 relaxation (20 atoms, 3×3×3 k-mesh, 3 steps): 4.9 min on 4 vCPUs (AMD EPYC).", "VASP, MS2 single point with band energies (20 atoms, 4×4×4 k-mesh, bands at 122 k-points): 20 min on 4 vCPUs (AMD EPYC).", "Together these used 2.1 vCPU-hours."]}}